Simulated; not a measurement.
{"step": "MoO2Cl2* + B* → MoO2Cl* + BCl*", "face": "Mo(321)", "about": "Part of a network of reactions for the thermal atomic layer deposition of Mo on itself. The slab was cut from the crystal at rev-vdW-DF2's lattice (a = 3.149 Å), and is 8.2 Å thick, with its lowest 45% of atoms held. It has narrow (110) terraces, between close-packed steps. In rev-vdW-DF2's tests of this slab with Cl, CO and an adatom, a finer k-mesh than the energies' moved an energy of adsorption by up to 0.02 eV (0.9%), a wider cell (where the site was the same) by 0.010 eV (0.5%), and more held layers by 0.007 eV (0.4%), where the percentages are of those energies' mean size.", "method": "Plane-wave PAW DFT in our DFT code. rev-vdW-DF2 made the structures and vibrations, from starts that learned potentials proposed, and r²SCAN+rVV10, optB88-vdW and RPBE are single points on those structures. optB88-vdW is close kin to rev-vdW-DF2, so their agreement shows little, and RPBE has no dispersion, so it binds large fragments too weakly. A star marks what is adsorbed. Each fragment is alone in its cell on a clean face, where a film that grows is crowded and rough. Energies are electronic, with no zero-point energy unless they say so. The slab is Mo66, with its lowest 30 atoms held, in a cell of 1.11 nm² by 25 Å, with a dipole correction. Its k-mesh is 2×2 shifted for structures and 3×3 for energies, which are extrapolated from a Gaussian smearing of 0.2 eV. Each energy had a search for lower electronic states. rev-vdW-DF2's also tested for a magnet, and the other methods have spin only where it found one. Wavenumbers are with the slab held still, so by the reduced mass the stretch of a bond to one of its atoms is too low, by up to about half where that atom is much the lighter. Reactants and products are each at their lowest found, and apart, from runs that aren't among those timed here. For a metal complex that any cycle doses, a whole silane, H2, O2, O3 and N2O, that is only among the forms in which it lands from the gas. Atoms count as bonded within 1.22 times the sum of their covalent radii plus 0.1 Å, and hollows of different stacking aren't told apart.", "search": "The learned potential PET-MAD began 18 scans and 40 guesses with the bonds half made, and refined the lowest, which it also tried at 24 other places. Another learned potential climbed from 32 copies of the lowest tops. DFT tried 1 of the lowest paths, and a lower one may exist. Moves between sites and conformers are taken to be faster than the step. One calculator jumped between all these structures, which is the likely cause of any warning on its trajectory's energy.", "known_errors": ["Against 15 barriers of small molecules on Ru, Rh, Ir and NiAl, derived from measurements (three are those of functionals that match molecular beams, one of them RPBE), the mean absolute error was 0.41 eV (46% of the mean size) in rev-vdW-DF2, 0.50 (55%) in r²SCAN+rVV10, 0.35 (39%) in optB88-vdW and 0.16 (18%) in RPBE. On average rev-vdW-DF2 put the 7 from the gas 0.56 eV (77%) too low, the 5 splittings on the surface 0.29 eV (31%) too low and the 3 recombinations 0.28 eV (22%) too high. In rev-vdW-DF2, 29 differences between them of over 0.2 eV (0.87 on average) were 58% off, and 86% had the right sign. So rev-vdW-DF2 missed our pass mark (0.2 eV and 25%, with differences under 50% off and 85% right in sign). RPBE met it. Trends between faces are barely tested. No measured case had a halogen, a precursor or a large ligand, or was on Mo or a silicide.", "In all 26 whole reactions that were checked against tabulated enthalpies (of metal halides, carbonyls and RuO₄), all four methods put the way from the gaseous precursor to the film too far uphill, by a mean 1.6 to 1.9 eV a molecule (47% to 57% of the mean size). Their spread doesn't show this error, and how it's shared among the steps is unknown.", "A random 162 steps were searched again on PET-MAD alone, about three times as hard and from another seed. In rev-vdW-DF2 its top was over 0.1 eV lower (about 14% of a typical barrier) in 24, and that much higher in 11. Only 10 of the lower ones were converged saddles that lead to the products, and those were at most 0.5 eV lower.", "As a test of the program alone, VASP made r²SCAN+rVV10 single points on the same structures for 1099 steps of smaller fragments without spin. Its barriers differed from our DFT code's by a mean 0.004 eV (0.6% of their mean size), and by at most 0.03."], "outcome": "On the lowest proposed path DFT couldn't converge this step's saddle, so the barrier is only an estimate, which may be too high or too low. The top is no stationary point: DFT relaxed it with its reacting coordinates held where PET-MAD's path was highest, and with springs on any other bond within the adsorbate that was about to part. ", "reaction_energy_eV": {"rev-vdW-DF2": 0.1, "r²SCAN+rVV10": 0.21, "optB88-vdW": 0.12, "RPBE": 0.07, "range": "0.14 eV, 112% of their mean size (0.11 eV without RPBE)", "signs": "agree"}, "in_rev-vdW-DF2": {"apart": {"MoO2Cl2*": "Mo to 6 Mo; Cl to 1 Mo; Cl to 2 Mo; O to 2 Mo (×2)", "B*": "B to 4 Mo", "MoO2Cl*": "Mo to 6 Mo; Cl to 1 Mo; O to 3 Mo; O to 2 Mo", "BCl*": "B to 4 Mo; Cl to 1 Mo"}, "at_the_top": {"bonds_to_the_slab_Å": {"Mo1–Mo(s)": [2.57, 2.59, 2.68, 3.2, 3.41], "Cl2–Mo(s)": [2.57, 2.69], "Cl3–Mo(s)": [2.55], "O4–Mo(s)": [2.0, 2.1], "O5–Mo(s)": [1.99, 2.11], "B6–Mo(s)": [2.15, 2.33, 2.44, 2.48]}, "own_bonds_Å": {"Mo1–Cl2": 2.51, "Mo1–O4": 2.1, "Mo1–O5": 2.0, "Cl3–B6": 2.19}, "bader_charge_e": -2.78, "bader_charges_e": {"Mo1": 0.96, "Cl2": -0.62, "Cl3": -0.56, "O4": -1.07, "O5": -1.05, "B6": -0.44}, "work_function_eV": {"clean": 4.45, "with_it": 4.66}, "d_band_centre_of_the_bonded_atoms_when_clean_eV": -0.2, "largest_move_of_a_slab_atom_Å": 0.2, "wavenumbers_cm-1": "176i 46 84 90 129 166 179 183 210 217 252 263 296 412 451 477 485 501", "structure_Å": "Mo1 0.00 0.00 0.96; Cl2 0.21 2.44 1.52; Cl3 2.98 -1.29 1.69; O4 -2.07 0.09 1.30; O5 -0.20 -1.93 1.43; B6 3.21 -2.92 0.25; Mo(s) 0.27 -0.69 -1.50; Mo(s) -1.71 1.16 -1.49; Mo(s) 1.30 1.68 -0.68; Mo(s) 0.38 -3.27 0.07; Mo(s) -1.83 -1.63 0.11; Mo(s) -0.75 3.61 -0.70; Mo(s) 3.26 -0.14 -0.57; Mo(s) -3.66 0.40 0.13; Mo(s) 2.24 -2.53 -1.64; Mo(s) 4.31 -4.41 -1.41; Mo(s) 5.26 -2.00 -0.69; Mo(s) 2.32 -5.06 0.04"}}, "run_times": ["a search for a fragment's poses with the learned potential PET-MAD (71 atoms): 1,228 s on 16 vCPUs (AMD EPYC).", "a search for a step's saddles with the learned potential PET-MAD (72 atoms): 1,375 s on 16 vCPUs (AMD EPYC).", "rev-vdW-DF2 search for a saddle and its ends in our DFT code, with the learned potential PET-MAD choosing the steps (72 atoms): 2,316 s on 16 vCPUs (AMD EPYC).", "rev-vdW-DF2 relaxation of a slab in our DFT code (66 atoms): 29 s on 16 vCPUs (AMD EPYC).", "rev-vdW-DF2 single point on a slab in our DFT code, with a search for lower electronic states, 3 runs (66 to 72 atoms): 16 to 368 s each on 16 vCPUs (AMD EPYC).", "r²SCAN+rVV10 single point on a slab in our DFT code, with a search for lower electronic states, 2 runs (66 to 72 atoms): 117 to 204 s each on 16 vCPUs (AMD EPYC).", "optB88-vdW single point on a slab in our DFT code, with a search for lower electronic states, 2 runs (66 to 72 atoms): 36 to 83 s each on 16 vCPUs (AMD EPYC).", "RPBE single point on a slab in our DFT code, with a search for lower electronic states, 2 runs (66 to 72 atoms): 34 to 72 s each on 16 vCPUs (AMD EPYC, Intel Xeon).", "searches for saddles and their ends with a learned potential, and not DFT (72 atoms): 36 s on one shared H100.", "rev-vdW-DF2 force constants of an adsorbate by finite differences in our DFT code (72 atoms): 516 s on 16 vCPUs (AMD EPYC)."]}